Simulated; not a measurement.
{"formula": "ZnBeSi2N4", "space_group": "I-4", "property": "point defect", "of": {"defect": "Si on Be's site"}, "method": {"name": "r²SCAN supercell at one k-point, searched from several starting structures in PBEsol, corrected for its size, and set against HSE06's band edges", "program": "VASP 6.6.1, with our DFT code for the band edges and the permittivity, and pydefect 0.10.1 for the correction"}, "notes": ["Charges from +2 to 0 were calculated, in a supercell of 96 atoms whose images lie 9.9 Å apart. There, at one mean-value k-point, away from Γ, VASP relaxed ten defect structures with PBEsol, and then, with r²SCAN, the best at each charge that the defect held. A relaxation stops, often at its first step in the second functional, once it is predicted to gain under 4 meV more in the first or 8 meV in the second, and that gain is counted. One that runs out of steps may have up to 50 meV left. The size correction (after Kumagai and Oba) uses a static permittivity of 8.7 to 9.1 by axis.", "Aligned by the mean electrostatic potential, HSE06's valence-band top lies 0.75 eV below r²SCAN's, and its conduction-band bottom 0.01 eV below r²SCAN's, whose gap is 4.04 eV with the supercell's settings. Unless it is said below, a deep level stays put while those edges move, so its depth changes by that edge's shift.", "The remaining notes are on the crystal's structure and ground state.", "The gap in r²SCAN is typically 20 to 30% too narrow, by our tests."], "caution": "Some of these results are doubtful; see the notes after them.", "structure": {"cell": {"a": 4.24, "c": 8.256}, "sites": [["Zn", "2a", 0, 0, 0], ["Be", "2c", 0, 0.5, 0.25], ["Si", "2b", 0, 0, 0.5], ["Si", "2d", 0, 0.5, 0.75], ["N", "8g", 0.219, 0.2311, 0.6336]], "relaxed_in": "r²SCAN", "starting_structure": "a calculated one from the Open Quantum Materials Database"}, "values": {"host_band_gap_eV": 4.79, "stable_charges": [2, 0], "further_charges_may_be_stable": true, "transition_levels": [{"charges": "+2/0", "above_valence_band_eV": 4.33, "below_conduction_band_eV": 0.46}], "formation_energy_with_fermi_level_at_valence_band_top_eV": {"+2": -4.15, "0": 4.5}, "formation_energy_with_fermi_level_in_mid_gap_eV": 0.64, "growth_for_these_energies": {"favours_the_defect": "most", "chemical_potentials_from_elements_at_0_K_eV": {"Si": -1.25, "Be": -1.73}, "in_equilibrium_with": ["the phases into which the crystal would decompose, in its place", "elemental Zn", "solid BeSiN₂ from the Materials Project", "solid ZnSiN₂ from the Materials Project", "solid Si₃N₄ from the Materials Project"]}, "opposite_growth": {"chemical_potentials_from_elements_at_0_K_eV": {"Si": -1.81, "Be": -1.73}, "in_equilibrium_with": ["the phases into which the crystal would decompose, in its place", "N₂ gas at 1000 K and 1 bar", "elemental Zn", "solid BeSiN₂ from the Materials Project", "solid ZnSiN₂ from the Materials Project"], "adds_to_formation_energy_eV": 0.56}}, "ground_state": {"method": "r²SCAN", "program": "our DFT code", "energy_above_hull_meV_per_atom": 51, "magnetic_order": "none"}, "notes_on_the_results": {"notes": ["The level (+2/0) is where those two charges cross, but the charge +1 may be stable between them, since the search for a trapped electron found only one that has at most a quarter of its orbital on any one atom, and whose depth this method can't give. Such a carrier can still be a small polaron that one atom shares with its neighbours. By r²SCAN or r²SCAN+rVV10, with the self-interaction taken out, most that we examined had over two thirds of their orbital on seven atoms. The charge of 0 may not be stable at all, since the state at a charge of +1 may lie lower.", "At a charge of +2, it has 4 N at 1.77 Å, where Be had 4 N at 1.82 Å. At a charge of 0, it has 4 N at 1.81 to 2.11 Å, where Be had 4 N at 1.82 Å, and lies 0.4 Å off the site.", "These energies put the crystal 51 meV per atom above its competing phases of other formulas, so it is taken as level with them, which narrows the chemical potentials' range or fixes them.", "No run was made at a negative charge, since the search stops where PBEsol shows no level of the defect's own for more electrons, so such a state isn't ruled out.", "These further numbers aren't settled. A state at a charge of +1 isn't counted, since a carrier might trap itself more deeply. If it is counted, then by r²SCAN's own states, at +2, +1 and 0, the metastable (+2/+1) lies 0.43 eV below the conduction-band bottom. At a charge of +1 the search for a trapped electron found one that is bound by 0.85 eV, but only 18% of it lies on its leading atom. The distortion that traps the electron costs 1.47 eV, so that its light would peak at 2.46 eV.", "N₂ is taken as no richer than at 1000 K and 1 bar, and all else is at 0 K. With the Fermi level less than 2.07 eV above the valence-band top its energy is below zero, so it would form until it had pushed the Fermi level back. No growth is in equilibrium with so unstable a crystal. Its own atoms' chemical potentials are on average 0.05 eV higher than those that are used, and one element's may be many times that, which would shift the formation energies, but not the levels.", "Only the nearest neighbours are listed, so longer bonds may be left out. HSE06 often makes so wide a gap too narrow, by a few tenths of an eV or, in the widest, by over 2 eV, so levels may lie further from one edge or both than is given, and one just inside the true gap may be missed. The edges' error also passes into the formation energies of charged states, and of those with a shallow or localised carrier."], "on_the_method": {"known_error": "This sort of defect wasn't checked systematically, but donors' levels deeper than 0.1 eV were 0.4 eV from measured ones on average, and anion vacancies' 0.6 eV; formation energies were 0.5 eV off for Schottky and Frenkel pairs, nearly all in halides, and a like calculation of neutral oxygen vacancies was 0.8 eV off."}}, "run_times": {"this_property": ["Our DFT code, r²SCAN single point (8 atoms, 128 k-points): 6 s on 4 vCPUs (Intel Xeon Platinum 8259CL).", "Our DFT code, HSE06 single point with band energies (8 atoms, 75 k-points, bands at 3 k-points): 19 s on 16 vCPUs (AMD EPYC).", "Our DFT code, r²SCAN single point with band energies (8 atoms, 245 k-points, bands at 4 k-points): 7 s on 4 vCPUs (AMD EPYC).", "Our DFT code, r²SCAN DFPT Γ-point phonons, permittivity and Born charges with their ground state (8 atoms, 128 k-points, further k-points of its own for the field's response): 12 s on 16 vCPUs (AMD EPYC).", "pydefect, finite-size charge corrections, 14 runs: 2 to 5 s each on 4 vCPUs, summing to 47 s.", "Its runs, timed or not, include those on the perfect crystal, and any on an element, but not those behind its hull of competing phases."]}}